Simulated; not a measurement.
{"formula": "BaAgBiTe3", "space_group": "P2_1/m", "property": "Seebeck coefficient against doping and temperature", "of": {"carriers": "holes"}, "method": {"name": "Boltzmann equation at a constant relaxation time, on HSE06's bands with spin–orbit coupling, as our own script fitted them to its levels and r²SCAN's", "program": "The DFT code and BoltzTraP2 26.3.1", "known_error": "In our tests on 16 doped crystals with gaps under 1 eV in r²SCAN, it missed 66 measured coefficients by 20 μV/K in the median, and nine in ten by under 70. Our checks add no k-points between the lines that a note describes, so a value can occasionally be off by several times what they show, above all where many bands cross near an edge, as in a supercell."}, "notes": ["The undoped values hang on the gap, and the coefficient above all on the assumption that electrons and holes have the same relaxation time. At 300 K they hold only for a perfect crystal, since a real one's defects can outnumber so few carriers.", "Each mass is that of one parabolic band with as many holes and the same conductivity or Seebeck coefficient. Those are of the holes alone, and count the undoped crystal's own among them.", "While one sign of carrier conducts, the coefficient depends on how the relaxation time changes with energy, and not on its length. The second set of values has scattering in proportion to the density of states, which in doped crystals missed measurements by more, nearly always falling short, and sometimes had the wrong sign.", "The highest power factor is sought among the dopings of 10¹⁷ to 10²¹ per cm³ that give the coefficient the carriers' own sign, and leave the Fermi level within 0.5 eV of the gap.", "Doping only moves the Fermi level in the static crystal's bands, which is crude at 10²¹ per cm³. Phonon drag and polarons are left out, and whether the crystal can be so doped or so heated isn't calculated.", "The remaining notes are on the crystal's structure and ground state.", "The ground state's two gaps alone don't show whether spin–orbit coupling has inverted the bands.", "r²SCAN+rVV10 puts Cu's and Ag's filled d levels too high, so such a compound's gap is typically 0.6 to 1.1 eV too narrow, and can close.", "With spin–orbit coupling a gap in r²SCAN+rVV10 is usually too narrow, unless the bands are inverted, so it needn't be nearer the real one than the gap without."], "caution": "Some of these results are doubtful; see the notes after them.", "values": {"net_doping_per_cm3": [1e+18, 1e+19, 1e+20, 1e+21], "seebeck_coefficient_microvolt_per_K": {"300 K": [566, 369, 176, 8], "600 K": [146, 414, 226, 35], "900 K": [-176, 107, 249, 68]}, "seebeck_coefficient_with_scattering_by_density_of_states_microvolt_per_K": {"300 K": [540, 343, 159, 5], "600 K": [-292, 371, 221, 20], "900 K": [-310, -188, 220, 38]}, "seebeck_coefficient_by_axis_microvolt_per_K": {"best conducting": {"300 K": [570, 372, 179, 2], "600 K": [193, 416, 226, 22], "900 K": [-150, 136, 244, 50]}, "second": {"300 K": [534, 336, 138, 86], "600 K": [-190, 362, 193, 143], "900 K": [-320, -153, 238, 179]}, "third": {"300 K": [null, null, null, 49], "600 K": [null, null, null, 106], "900 K": [null, 423, 398, 152]}}, "conductivity_over_relaxation_time_1e18_per_ohm_m_s": {"300 K": [0.029, 0.29, 2.8, 16], "600 K": [0.046, 0.24, 2.3, 15], "900 K": [0.42, 0.38, 2.0, 14]}, "conductivity_over_relaxation_time_by_axis_1e18_per_ohm_m_s": {"best conducting": {"300 K": [0.078, 0.78, 7.5, 43], "600 K": [0.12, 0.67, 6.4, 39], "900 K": [1.0, 0.98, 5.4, 35]}, "second": {"300 K": [0.0089, 0.088, 0.75, 2.7], "600 K": [0.018, 0.056, 0.49, 3.4], "900 K": [0.22, 0.14, 0.41, 4.0]}, "third": {"300 K": [null, null, null, 1.6], "600 K": [null, null, null, 1.9], "900 K": [null, 0.025, 0.18, 2.3]}}, "undoped_seebeck_coefficient_microvolt_per_K": {"300 K": -538, "600 K": -290, "900 K": -203}, "undoped_seebeck_coefficient_with_scattering_by_density_of_states_microvolt_per_K": {"300 K": -881, "600 K": -462, "900 K": -313}, "undoped_seebeck_coefficient_by_axis_microvolt_per_K": {"best conducting": {"300 K": -481, "600 K": -254, "900 K": -179}, "second": {"300 K": -774, "600 K": -453, "900 K": -326}, "third": {"300 K": null, "600 K": null, "900 K": null}}, "undoped_conductivity_over_relaxation_time_1e18_per_ohm_m_s": {"300 K": 0.00013, "600 K": 0.054, "900 K": 0.44}, "undoped_conductivity_over_relaxation_time_by_axis_1e18_per_ohm_m_s": {"best conducting": {"300 K": 0.00032, "600 K": 0.13, "900 K": 1.1}, "second": {"300 K": 7.9e-05, "600 K": 0.031, "900 K": 0.24}, "third": {"300 K": null, "600 K": null, "900 K": null}}, "undoped_carriers_of_each_sign_per_cm3": {"300 K": 1000000000000000.0, "600 K": 4.8e+17, "900 K": 4.7e+18}, "fermi_level_below_the_valence_band_top_eV": {"300 K": [-0.11, -0.05, 0.02, 0.21], "600 K": [-0.26, -0.15, -0.03, 0.21], "900 K": [-0.32, -0.26, -0.08, 0.19]}, "conductivity_mass_in_electron_masses": {"300 K": [0.96, 0.97, 1.0, 1.8], "600 K": [1.2, 1.2, 1.2, 1.9], "900 K": [1.4, 1.4, 1.4, 2.1]}, "seebeck_mass_in_electron_masses": {"300 K": [1.8, 1.8, 1.7, null], "600 K": [1.4, 1.4, 1.3, 0.59], "900 K": [1.1, 1.1, 1.1, 0.78]}, "highest_power_factor_over_relaxation_time_1e10_W_per_m_K2_s": {"300 K": 8.6, "600 K": 12, "900 K": 15}, "doping_at_that_power_factor_per_cm3": {"300 K": 1e+20, "600 K": 2e+20, "900 K": 2e+20}, "seebeck_coefficient_at_that_power_factor_microvolt_per_K": {"300 K": 170, "600 K": 186, "900 K": 185}, "gap_of_these_bands_eV": 0.54}, "structure": {"cell": {"a": 9.26, "b": 4.551, "c": 10.009, "beta": 103.71}, "sites": [["Ag", "2e", 0.073, 0.25, 0.0804], ["Ba", "2e", 0.1878, 0.25, 0.7546], ["Bi", "2e", 0.6715, 0.25, 0.6504], ["Te", "2e", 0.1045, 0.25, 0.3783], ["Te", "2e", 0.559, 0.25, 0.3337], ["Te", "2e", 0.7554, 0.25, 0.9745]], "relaxed_in": "r²SCAN+rVV10", "starting_structure": "a calculated one from the Alexandria database"}, "ground_state": {"method": "r²SCAN+rVV10", "program": "dft", "energy_above_hull_meV_per_atom": 4, "magnetic_order": "none"}, "notes_on_the_results": {"notes": ["The bands are r²SCAN's, corrected by a fit to HSE06's own levels at 36 k-points. Near the edges the fit misses a point that is left out of it by about 2 meV, on average.", "The bands have a gap of 0.54 eV, against a gap of 0.31 eV in r²SCAN with spin–orbit coupling. HSE06 was made self-consistent on a thin k-mesh, which can widen a narrow gap by about 0.05 eV.", "Within 0.3 eV of their top, the valence bands have maxima at Γ (one valley).", "The sums count the calculated bands' states within 1.2 eV of the band edges, with BoltzTraP2's limit on the Fermi function's argument (fd._FD_XMAX) set to 60. For the second set, our script finds the mean squared velocity at each energy in bins of 0.005 meV, on up to eight randomly shifted k-meshes.", "BoltzTraP2 interpolated the bands from 851 k-points that symmetry leaves distinct, and misses further points near the edges by about 1 meV. The crystal's lattice planes lie up to 9.7 Å apart, so each k-point near a band edge was put on a line of 16 across the zone, at right angles to those planes. As a check, the sums were repeated with lines of half as many, and with a Fourier series that is smoother from one line to the next, each time with other random shifts. That changes the given tables of Seebeck coefficients and conductivities by 4% or less, with a coefficient's size taken as at least 86 μV/K and at most 500. Any that it changes by over 5%, or doesn't give, is null, as is an axis's coefficient wherever its conductivity is. So is any mass or power factor that rests on one, or itself changes by over 10%, or whose best doping isn't settled. The values along an axis are null wherever it conducts under 2% as well as the best, since the fit's errors of a few meV can exceed the bands' own dispersion along it. A Seebeck mass is also null where the coefficient is under 10 μV/K in size.", "The undoped crystal's own electrons and holes change the coefficient by 10 μV/K or more up to 10¹⁹ per cm³ at 600 K and up to 10¹⁹ at 900 K, and the second set's often at heavier doping and lower temperature too. Those values, of which some even have their sign reversed, hang on the gap, and on giving electrons and holes the same relaxation time.", "The values without an axis are for grains of all orientations side by side. In so low a symmetry the axes are the conductivity's principal ones, which are found anew at each doping and temperature. It can conduct under 5% as well along the third as it does at best, so the coefficient there is of little use, and a few carriers of the other sign can set it."]}, "run_times": {"this_property": ["r²SCAN single point, 2 runs (12 atoms): 13 s (30 k-points) and 23 s (100 k-points) on 4 vCPUs (AMD EPYC).", "r²SCAN single point with band energies (12 atoms, 30 k-points, bands at 69 k-points): 17 s on 16 vCPUs (AMD EPYC).", "r²SCAN single point with band energies, 3 runs (12 atoms, 30 k-points): from 16 s (bands at 11 k-points) to 16 s (bands at 10 k-points) on 4 vCPUs (AMD EPYC), summing to 48 s.", "r²SCAN+SOC single point with band energies, 7 runs (12 atoms, 30 k-points): from 10 s (bands at 6 k-points) to 1.8 min (bands at 75 k-points) on 16 vCPUs, summing to 5.2 min.", "Gaussian-process model of a hybrid's correction to the bands, 3 runs: 1 to 2 s each on 4 vCPUs (Intel Xeon), summing to 4 s.", "HSE06+SOC single point with band energies, 4 runs (12 atoms, 12 k-points, light settings): from 52 s (bands at 6 k-points) to 2.4 min (bands at 9 k-points) on 32 vCPUs, summing to 6.4 min.", "r²SCAN+SOC single point with band energies, 7 runs (12 atoms, 30 k-points, bands at 82 k-points): 2.1 to 4.3 min each on 16 vCPUs (Intel Xeon), summing to 20 min.", "BoltzTraP2, band interpolation and Boltzmann transport, 3 runs (12 atoms, 8 bands): from 22 s to 33 s (both of those: 851 irreducible k-points) on 4 vCPUs (AMD EPYC), summing to 84 s.", "BoltzTraP2, band interpolation and search for valleys (12 atoms, 8 bands, 283 irreducible k-points): 12 s on 4 vCPUs (AMD EPYC).", "Together these used 11 vCPU-hours."]}}